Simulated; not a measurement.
{"formula": "CaBO2(OH)", "space_group": "P2_1/c", "property": "Bader charges", "method": {"name": "r²SCAN, with Bader's analysis of the density", "program": "our DFT code", "known_error": "In our tests on over 100 crystals, our DFT code's and VASP's mean charges of an element differed by 0.01 e in the median, and by about 0.3 e at most, in perchlorates, where our DFT code's match a calculation with all the electrons."}, "notes": ["Sites are numbered by element in the order of the structure's list, and are given only where an element's atoms differ by 0.05 e or more.", "A Bader charge is not an oxidation state: in a salt it's usually smaller, and in an alloy it also counts how the atoms share the space.", "Our own script averages the atoms' charges, and gives any maximum of the density on a bond between two like atoms of a non-metal or metalloid to those atoms.", "The remaining notes are on the crystal's structure and ground state.", "The gap in r²SCAN is typically 20 to 30% too narrow, by our tests."], "caution": "The crystal's structure or ground state is in some doubt; see the notes after the results.", "structure": {"cell": {"a": 3.549, "b": 9.538, "c": 8.035, "beta": 110.96}, "sites": [["Ca", "4e", 0.0787, 0.0073, 0.2881], ["H", "4e", 0.2032, 0.7379, 0.6481], ["B", "4e", 0.2886, 0.2369, 0.0748], ["O", "4e", -0.0085, 0.1679, 0.9318], ["O", "4e", 0.3104, 0.1204, 0.5738], ["O", "4e", 0.4793, 0.6534, 0.2903]], "relaxed_in": "r²SCAN", "starting_structure": "a calculated one from the Materials Project"}, "values": {"mean_charges_e": {"Ca": 1.64, "H": 0.63, "B": 2.41, "O": -1.56}, "charges_of_unlike_sites_e": {"O1": -1.5, "O2": -1.61, "O3": -1.58}, "mean_basin_volumes_Å3": {"Ca": 12.0, "H": 1.3, "B": 1.6, "O": 16.2}}, "ground_state": {"method": "r²SCAN", "program": "our DFT code", "energy_above_hull_meV_per_atom": 0, "magnetic_order": "none"}, "notes_on_the_results": {"notes": ["The remaining notes are on the crystal's structure and ground state.", "Learned potentials relaxed some other structures of this formula and put them higher, and DFT didn't calculate them, so one may still be lower."]}, "run_times": {"this_property": ["Our DFT code, r²SCAN single point with Bader charges (24 atoms, 162 k-points): 13 s on 16 vCPUs (AMD EPYC)."]}}